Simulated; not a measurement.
{"formula": "Sr2PtCuP2", "space_group": "P-6m2", "property": "surface energy and work function", "of": {"face": "(0 0 0 1)", "terminations": ["half a plane of Sr, with CuP at 2.19 Å beneath it as cut", "half a plane of Sr, with PtP at 2.23 Å beneath it as cut"]}, "method": {"name": "r²SCAN on a slab", "program": "dft", "known_error": "In our r²SCAN tests, work functions were 0.2 eV too low on average and up to 0.7 (37 faces of 16 crystals), and five elements' mean surface energies within 21% of measurement; compounds' are untested."}, "notes": ["The surface stress is rough: in our test on one face of a metal, it went from 0.8 to 1.9 N/m with the mesh and the thickness.", "The cut leaves half of one plane on each side, and a face that ends in a whole plane can have very different values.", "The cut breaks 20.7 Sr–P (3.22 to 3.25 Å) bonds per nm², for the two new faces together.", "The slab's two sides differ, so its energy and stress are their means, and any pair of numbers is in the order of the terminations.", "The slab is bare and stoichiometric. A learned potential (PET-OMat) chose its cut and starting positions, from which r²SCAN relaxed it, with its middle held. A reconstruction may have been missed, and no other thickness was tried.", "The values leave out spin–orbit coupling."], "caution": "Some of these results are doubtful; see the notes after them.", "values": {"mean_surface_energy_J_per_m2": 1.24, "work_function_eV": [2.0, 1.97], "mean_tensile_surface_stress_averaged_over_directions_N_per_m": 0.4, "outer_atoms_move_out_from_slab_middle_A": [{"Sr": -0.38}, {"Sr": -0.31}]}, "structure": {"cell": {"a": 4.093, "c": 8.845}, "sites": [["Sr", "2g", 0, 0, 0.2523], ["Pt", "1c", "1/3", "2/3", 0], ["Cu", "1f", "2/3", "1/3", 0.5], ["P", "1d", "1/3", "2/3", 0.5], ["P", "1e", "2/3", "1/3", 0]], "relaxed_in": "r²SCAN", "starting_structure": "a calculated one from the Open Quantum Materials Database", "slab": {"atoms": 24, "thickness_A": 17.7, "surface_cell": {"a": 4.09, "b": 7.09, "gamma": 90.0}}}, "ground_state": {"method": "r²SCAN", "program": "dft", "energy_above_hull_meV_per_atom": 8, "magnetic_order": "none"}, "notes_on_the_results": {"notes": ["Those differ slightly, which adds to the error of any difference between the runs, and can by itself fail a check."]}, "run_times": {"this_property": ["The learned potential PET-OMat, first guess at the structure, which DFT may not use (6 atoms): 14 s on 4 vCPUs (Intel Xeon).", "The learned potential PET-OMat, screening and relaxations of candidate slabs, 3 runs (at most 112 atoms): from 26 s (1 face) to 2.6 min (13 faces) on 16 vCPUs (AMD EPYC), summing to 3.9 min.", "r²SCAN relaxation in a fixed cell, 3 runs (cell with vacuum): from 2.8 min (30 atoms, 36 k-points, 6 steps) to 4.3 min (60 atoms, 20 k-points, 8 steps) on 16 vCPUs (Intel Xeon), summing to 10 min.", "r²SCAN single point, 5 runs: from 20 s (12 atoms, 896 k-points) to 6.4 min (60 atoms, 42 k-points, cell with vacuum) on 16 vCPUs, summing to 14 min.", "r²SCAN single point, 2 runs (6 atoms, 1,680 k-points): 2.7 min each on 4 vCPUs (Intel Xeon).", "r²SCAN relaxation in a fixed cell (24 atoms, 54 k-points, cell with vacuum, 5 steps): 6.0 min on 16 vCPUs (Intel Xeon).", "r²SCAN single point (24 atoms, 112 k-points, cell with vacuum): 67 s on 16 vCPUs (AMD EPYC).", "Together these used 9.6 vCPU-hours.", "These runs were for 4 cuts of its faces together."]}}